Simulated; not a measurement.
{"formula": "HgBeSe2", "space_group": "Pna2_1", "property": "point defect", "of": {"defect": "Li on Be's site"}, "method": {"name": "HSE06 supercell at one k-point, with the atoms held where r²SCAN left them after a search in PBEsol, and corrected for its size", "program": "VASP 6.6.1, with our DFT code for the band gap and the permittivities, and pydefect 0.10.1 for the correction", "known_error": "Only two deep acceptors' levels were checked, which were 0.06 and 0.13 eV deeper than measured; it binds localised holes less deeply than our study in r²SCAN, by up to 2 eV in the widest gaps."}, "notes": ["Charges from +1 to −1 were calculated, in a supercell of 48 atoms whose images lie 9.5 Å apart. There, at one mean-value k-point, away from Γ, VASP relaxed nine defect structures with PBEsol, and then, with r²SCAN, the best at each charge that the defect held. A relaxation stops, often at its first step in the second functional, once it is predicted to gain under 4 meV more in the first or 8 meV in the second, and that gain is counted. One that runs out of steps may have up to 50 meV left. The size correction (after Kumagai and Oba) uses a static permittivity of 13.3 to 14.6 by axis.", "This Li has no valence electron left to give once the defect's charge is −1, so at +1 the further holes are on the host's atoms. Only the nearest neighbours are listed, so longer bonds may be left out.", "The remaining notes are on the crystal's structure and ground state.", "The gap in r²SCAN is typically 20 to 30% too narrow, by our tests.", "With spin–orbit coupling a gap in r²SCAN is usually too narrow, so it needn't be nearer the real one than the gap without."], "caution": "Some of these results are doubtful; see the notes after them.", "structure": {"cell": {"a": 6.797, "b": 8.027, "c": 6.567}, "sites": [["Hg", "4a", 0.0879, 0.1249, 0], ["Be", "4a", 0.0712, 0.6256, 0.0068], ["Se", "4a", 0.0536, 0.5962, 0.6653], ["Se", "4a", 0.1103, 0.1527, 0.5978]], "relaxed_in": "r²SCAN", "starting_structure": "a calculated one from the Alexandria database"}, "values": {"host_band_gap_eV": 1.92, "stable_charges": null, "transition_levels": [{"charges": "+1/-1", "above_valence_band_eV": null, "below_conduction_band_eV": null}]}, "ground_state": {"method": "r²SCAN", "program": "our DFT code", "energy_above_hull_meV_per_atom": 30, "magnetic_order": "none"}, "notes_on_the_results": {"notes": ["VASP then ran HSE06 on four of the defect's structures and on the perfect cell, with the atoms held. Those are the states that were stable in r²SCAN or might become so, and the hybrid hasn't tested any other charge. The valence-band top is the perfect cell's highest level, moved by r²SCAN's step from its k-point to the true top, and the gap of 1.9 eV is HSE06's by our DFT code. These values leave out spin–orbit coupling, which narrows the ground state's gap by 0.10 eV.", "As the Fermi level rises through the gap, the defect's charge seems to go from +1 to −1. (+1/−1) isn't settled: at a charge of 0, the study in r²SCAN, with self-interaction taken out, traps its hole, and the hybrid binds it less than that study does, and by under 0.6 eV if at all, on a structure from that study. Whatever that state's energy, the charges +1 and −1 cross 0.23 eV above the valence-band top and 1.68 eV below the conduction-band bottom, so the acceptor level is at least that deep. The charge of +1 may not be stable at all, since the state at a charge of 0 may lie lower.", "Counting from the valence-band top, the study from r²SCAN's energies, in the same gap, has (0/−1) at 0.32 eV. That study's energy at a charge of 0 isn't plain r²SCAN's, whose self-interaction tends to spread a carrier. The trapped hole's energy is taken from its orbital, as calculated in the same structure without that carrier.", "At a charge of −1, it has 4 Se at 2.42 Å, where Be had 4 Se at 2.23 to 2.26 Å. At a charge of +1, it has 4 Se at 2.32 to 2.47 Å, where Be had 4 Se at 2.23 to 2.26 Å, and lies 0.5 Å off the site, and 2 Se atoms have moved 0.6 to 0.7 Å off their sites, and two Se have formed a bond of 2.42 Å.", "With self-interaction taken out, the study in r²SCAN traps a hole 0.32 eV from the valence-band top, at a charge of 0. Methods can differ by half an eV or more on such a carrier, even on one structure.", "These further numbers aren't settled. A state at a charge of 0 isn't counted, since a carrier is bound less than in r²SCAN with its self-interaction taken out. If it is counted, then by HSE06's own states, at +1, 0 and −1, the metastable (0/−1) lies 0.16 eV above the valence-band top.", "No starting structure put a second hole into the first one's distortion, so a state with two may lie lower than any here, which would deepen its level or add one."]}, "run_times": {"this_property": ["Our DFT code, r²SCAN single point (16 atoms, 36 k-points): 16 s on 4 vCPUs (AMD EPYC).", "Our DFT code, HSE06 single point (16 atoms, 54 k-points): 5.3 min on 16 vCPUs (Intel Xeon).", "Our DFT code, r²SCAN single point with band energies (16 atoms, 54 k-points, bands at 4 k-points): 27 s on 4 vCPUs (AMD EPYC).", "Our DFT code, r²SCAN DFPT Γ-point phonons, permittivity and Born charges with their ground state (16 atoms, 72 k-points, further k-points of its own for the field's response): 3.0 min on 16 vCPUs (AMD EPYC).", "pydefect, finite-size charge corrections, 15 runs: 2 to 5 s each on 4 vCPUs (AMD EPYC), summing to 45 s.", "Its runs, timed or not, include those on the perfect crystal, and the semilocal search for the defect's structures."]}}